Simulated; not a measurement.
{"formula": "Li2HfTiPt2In2", "space_group": "P-4m2", "property": "orbital make-up of the electronic states", "method": {"name": "r²SCAN, with Löwdin's projections of the states", "program": "our DFT code", "known_error": "In our tests on 61 crystals, our DFT code and VASP agreed within 0.05 eV on a centre and 1 point on a share nine times in ten, but another choice of orbitals often changes a share by 10 to 60% of itself, and typically moves a centre by 0.1 eV, or by 0.3 for an early metal's d and 0.7 for a metal's p."}, "notes": ["Our DFT code projects the states on free atoms' orbitals, made orthogonal by Löwdin's method, and our own script averages over energy, so counts and shares are approximate.", "A shell's centre is the mean energy of the middle 80% of its filled states, over all its element's atoms, and its marks are the means around their 10% and 90% points. Its count includes its share of the bonds, so a formally empty shell has one too.", "Energies are from the valence-band top, and states are counted down to −12 eV, or −17 for Hf 5d, Ti 3d, In 5s and In 5p. A shell may have gaps between its marks, so its centre is a mean and needn't be a level. Weight in a distant band can pull a mark far out, and the centre too.", "The shares of the highest filled and the lowest empty state are means over any states that are degenerate with them. Those within 0.3 eV can differ, since a flatter band nearby can outweigh that state.", "The rest of the states lies in shells that aren't named, such as most elements' outer s, or in no orbital, as between the atoms. Most metals' empty p shells aren't projected on, so their neighbours' counts and shares take in part of that weight.", "These states are calculated without spin–orbit coupling, which would split Hf 5d, In 5p and Pt 5d.", "The remaining notes are on the crystal's structure and ground state.", "In an intermetallic compound, boride, carbide or silicide of a transition metal, the gap in r²SCAN can be too wide as well as too narrow."], "values": {"filled_shells": {"Hf 5d": {"electrons_per_atom": 3.1, "centre_eV": -2.16, "lower_mark_eV": -5.5, "upper_mark_eV": -0.2}, "Ti 3d": {"electrons_per_atom": 2.9, "centre_eV": -1.38, "lower_mark_eV": -4.3, "upper_mark_eV": -0.2}, "Pt 5d": {"electrons_per_atom": 8.9, "centre_eV": -3.66, "lower_mark_eV": -4.6, "upper_mark_eV": -2.5}, "In 5s": {"electrons_per_atom": 1.1, "centre_eV": -6.2, "lower_mark_eV": -8.0, "upper_mark_eV": -2.3}, "In 5p": {"electrons_per_atom": 2.8, "centre_eV": -2.52, "lower_mark_eV": -5.3, "upper_mark_eV": -0.4}}, "shares_within_0.3_eV_of_the_valence_band_top_percent": {"Ti 3d": 41, "Hf 5d": 28, "In 5p": 17, "Pt 5d": 7, "the rest": 7}, "shares_within_0.3_eV_of_the_conduction_band_bottom_percent": {"Ti 3d": 61, "Pt 5d": 14, "Hf 5d": 10, "In 5p": 9, "the rest": 5}, "shares_of_the_highest_filled_state_percent": {"Ti 3d": 54, "Hf 5d": 32, "In 5p": 7, "the rest": 7}, "shares_of_the_lowest_empty_state_percent": {"Ti 3d": 47, "Pt 5d": 24, "In 5p": 11, "Hf 5d": 10, "the rest": 7}}, "structure": {"cell": {"a": 4.526, "c": 6.409}, "sites": [["Li", "2g", 0, 0.5, 0.2641], ["Hf", "1a", 0, 0, 0], ["Ti", "1c", 0.5, 0.5, 0.5], ["Pt", "2g", 0, 0.5, 0.7453], ["In", "1b", 0.5, 0.5, 0], ["In", "1d", 0, 0, 0.5]], "relaxed_in": "r²SCAN", "starting_structure": "a calculated one from the Open Quantum Materials Database"}, "ground_state": {"method": "r²SCAN", "program": "our DFT code", "energy_above_hull_meV_per_atom": 3, "magnetic_order": "none"}, "run_times": {"this_property": ["Our DFT code, r²SCAN single point with density of states (8 atoms, 144 k-points, 1,296-point k-mesh for the density of states): 24 s on 16 vCPUs (Intel Xeon)."]}}